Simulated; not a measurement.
{"formula": "AgMnTeO6", "space_group": "P-31c", "property": "orbital make-up of the electronic states", "method": {"name": "r²SCAN, with Löwdin's projections of the states", "program": "our DFT code", "known_error": "In our tests on 61 crystals, our DFT code and VASP agreed within 0.05 eV on a centre and 1 point on a share nine times in ten, but another choice of orbitals often changes a share by 10 to 60% of itself, and typically moves a centre by 0.1 eV, or by 0.3 for an early metal's d and 0.7 for a metal's p."}, "notes": ["Our DFT code projects the states on free atoms' orbitals, made orthogonal by Löwdin's method, and our own script averages over energy, so counts and shares are approximate.", "A shell's centre is the mean energy of the middle 80% of its filled states, over all its element's atoms, and its marks are the means around their 10% and 90% points. Its count includes its share of the bonds, so a formally empty shell has one too.", "What a shell has below the lowest energy that is counted, as in the 2s bands of N, O and F, is left out, so its count can be short.", "Energies are from the Fermi level, and states are counted down to −12 eV, or −17 for Te 5s. A shell may have gaps between its marks, so its centre is a mean and needn't be a level. Weight in a distant band can pull a mark far out, and the centre too.", "Densities of states are of both spins, and are converged to about 5%, except beside narrow peaks and in dips. Those at the Fermi level are averaged over about 0.1 eV, so beside a steep edge they take in its tail.", "The rest of the states lies in shells that aren't named, such as most elements' outer s, or in no orbital, as between the atoms. Most metals' empty p shells aren't projected on, so their neighbours' counts and shares take in part of that weight.", "These states are calculated without spin–orbit coupling, which would split Te 5p.", "The remaining notes are on the crystal's structure and ground state.", "Without a U, r²SCAN can turn an insulating oxide or halide with moments into a metal.", "r²SCAN can give a metal moments that are too large, or that the real one lacks, and can choose the wrong order."], "structure": {"cell": {"a": 5.056, "c": 9.537}, "sites": [["Ag", "2b", 0, 0, 0], ["Mn", "2c", "1/3", "2/3", 0.25], ["Te", "2d", "2/3", "1/3", 0.25], ["O", "12i", 0.0061, 0.3739, 0.14]], "relaxed_in": "r²SCAN", "starting_structure": "a calculated one from the Alexandria database"}, "values": {"filled_shells": {"Ag 4d": {"electrons_per_atom": 9.4, "centre_eV": -2.68, "lower_mark_eV": -4.7, "upper_mark_eV": -0.8}, "Mn 3d": {"electrons_per_atom": 4.8, "centre_eV": -3.65, "lower_mark_eV": -6.2, "upper_mark_eV": -1.1}, "Te 5s": {"electrons_per_atom": 0.7, "centre_eV": -10.16, "lower_mark_eV": -10.4, "upper_mark_eV": -7.4}, "Te 5p": {"electrons_per_atom": 1.2, "centre_eV": -6.19, "lower_mark_eV": -6.8, "upper_mark_eV": -3.2}, "O 2p": {"electrons_per_atom": 4.9, "centre_eV": -3.5, "lower_mark_eV": -6.5, "upper_mark_eV": -1.2}}, "states_at_the_fermi_level_per_eV_per_atom": 0.29, "mean_states_per_eV_per_atom_in_ranges_from_the_fermi_level": {"−1.5 to 0 eV": 0.54, "−0.3 to 0 eV": 0.24, "0 to 0.3 eV": 0.29, "0 to 1.5 eV": 0.074}, "shares_at_the_fermi_level_percent": {"Ag 4d": 44, "O 2p": 43, "Mn 3d": 7, "Te 5p": 1, "the rest": 5}, "states_at_the_fermi_level_per_eV_per_atom_of_its_element": {"Ag 4d": 1.17, "Mn 3d": 0.2, "Te 5s": 0.005, "Te 5p": 0.028, "O 2p": 0.19}}, "ground_state": {"method": "r²SCAN", "program": "our DFT code", "energy_above_hull_meV_per_atom": 6, "magnetic_order": "ferrimagnetic"}, "notes_on_the_results": {"notes": ["Within 1.5 eV of the Fermi level the density of states, per eV and atom and averaged over about 0.1 eV, is highest (0.94) at −1.05 eV. Unaveraged, it is under 0.002, as in a gap or a very light band, from about +0.43 to +1.58 eV."]}, "run_times": {"this_property": ["Our DFT code, r²SCAN single point with density of states (18 atoms, 256 k-points, 1,575-point k-mesh for the density of states, spin-polarised): 48 s on 16 vCPUs (AMD EPYC)."]}}